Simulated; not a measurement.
{"formula": "Ni6RuPt", "space_group": "P4/mmm", "property": "magnetic ordering temperature, exchange couplings and magnons", "method": {"name": "r²SCAN linear response, with a classical Monte Carlo", "program": "The DFT code and UppASD 6.0.2"}, "notes": ["The spins are turned slightly, with all the electrons free to relax, and the energy is mapped on E = −Σ J e·e over pairs of unit vectors, so a positive J favours parallel spins.", "The Curie–Weiss temperature is much rougher than an ordering temperature, and can have the wrong sign where couplings compete.", "A coupling's neighbours are the number of such pairs that an atom of its first site has, on average.", "An element's sites are numbered as they come in the structure.", "The values leave out spin–orbit coupling.", "The remaining notes are on the crystal's structure and ground state.", "The magnetic orders were compared without spin–orbit coupling, which is strong on Ru, and can change which is lowest.", "r²SCAN can give a metal moments that are too large, or that the real one lacks, and can choose the wrong order."], "structure": {"cell": {"a": 3.619, "c": 7.19}, "sites": [["Ni", "1a", 0, 0, 0], ["Ni", "1b", 0, 0, 0.5], ["Ni", "4i", 0, 0.5, 0.2451], ["Ru", "1c", 0.5, 0.5, 0], ["Pt", "1d", 0.5, 0.5, 0.5]], "relaxed_in": "r²SCAN", "starting_structure": "a calculated one from the Alexandria database"}, "values": {"curie_temperature_K": 957, "mean_field_temperature_K": 1420, "curie_weiss_temperature_K": 1400, "model_keeps_the_order": true, "magnon_bandwidth_meV": 1180, "spin_wave_stiffness_meV_Å2": 676, "exchange_stiffness_pJ_per_m": 21, "mean_spins_with_what_they_induce_μB": {"Ni1": 0.92, "Ni2": 0.82, "Ni3": 0.89, "Ru": 1.73, "Pt": 0.26}, "chief_couplings": [{"pair": "Ni1–Ni3", "distance_Å": 2.53, "neighbours": 8, "J_meV": 19.7}, {"pair": "Ni3–Ru", "distance_Å": 2.53, "neighbours": 2, "J_meV": 52.0}, {"pair": "Ni1–Ru", "distance_Å": 2.56, "neighbours": 4, "J_meV": 43.7}, {"pair": "Ni2–Pt", "distance_Å": 2.56, "neighbours": 4, "J_meV": 8.8}, {"pair": "Ni3–Ni3", "distance_Å": 2.56, "neighbours": 4, "J_meV": 18.8}, {"pair": "Ni2–Ni3", "distance_Å": 2.58, "neighbours": 8, "J_meV": 17.9}, {"pair": "Ni3–Pt", "distance_Å": 2.58, "neighbours": 2, "J_meV": 10.3}, {"pair": "Ru–Ru", "distance_Å": 5.12, "neighbours": 4, "J_meV": -15.0}]}, "ground_state": {"method": "r²SCAN", "program": "dft", "energy_above_hull_meV_per_atom": 57, "magnetic_order": "ferromagnetic"}, "notes_on_the_results": {"notes": ["In this calculation it is a metal.", "All of one atom's couplings add up to: Ni1 +348, Ni2 +213, Ni3 +285, Ru +645, Pt +110 meV. The model fades them out between 12 and 24 Å, and each sum is of the faded ones, though the chief couplings are given whole.", "In the model this order is stable against every small turn, so no spiral, canting or other order lies lower.", "Near its ordering temperature its more weakly coupled spins have lost most of their order, which loosens the ties among the rest. So that temperature is from a second Monte Carlo, on a larger sample that is shaped for the stiffness left there. It is only an estimate, and may be the temperature at which the order spreads across one of that sample's layers. Pairs with the small moments of Ni1, Ni2, Ni3 and Pt carry 97% of the couplings. Such moments change their size as they turn, which the model leaves out, so the temperatures are rough.", "The magnons are from linear spin-wave theory without anisotropy. Their stiffness is the geometric mean of three principal values that run from 480 to 800 meV Å². The higher magnons would be broadened by the electrons' spin flips.", "The response is on a k-mesh of 1,000 points, with a smearing of 0.1 eV.", "A metal's distant couplings converge slowly. In our test on 142 metals of up to 16 atoms, by the force theorem, a k-mesh 1.5 times as fine, with the couplings faded out by 36 Å, changed the mean-field temperature by a median 1%. It changed those stiffnesses and magnon speeds that we would give as values by a median 3%, and one in ten by over 14%, and it reversed the order's stability against small turns in 9 of the metals."]}, "run_times": {"this_property": ["r²SCAN single point (8 atoms, 144 k-points, spin-polarised, light settings): 8 s on 4 vCPUs (AMD EPYC).", "r²SCAN single point with exchange couplings (8 atoms, 1,000 k-points, spin-polarised): 19 min on 8 vCPUs (Intel Xeon).", "UppASD, classical Heisenberg Monte Carlo temperature scan with the model's ground state and spin waves (8 spins and 19,696 couplings per cell, supercells of some thousands of spins): 21 min on 4 vCPUs (AMD EPYC).", "UppASD, classical Heisenberg Monte Carlo temperature scan on a larger sample (a supercell of some tens of thousands of spins): 86 min on 16 vCPUs (Intel Xeon).", "Together these used 27 vCPU-hours."]}}